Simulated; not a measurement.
{"material": "amorphous SiO₂/largely crystalline HfO₂ with an oxide layer of 75% Mo and 25% Ge", "family": "dipole layers between amorphous silica and largely crystalline hafnia", "design": {"dopant": "Ge", "codopant": "Mo", "share": 75}, "added_cations_1e14_per_cm2": {"Ge": 1.81, "Mo": 5.44}, "method": "Learned potentials made this structure. NEP89 quenched the two films, and PET-MAD relaxed them, and then, with every mass set to 25 u, melted the middle of the stack at 5000 K, held it at 3200 K for 4.5 ps, cooled it to 1400 K in 9 ps and then to 100 K, and relaxed it. r²SCAN at 500 eV (PAW, Γ point, dipole correction) then relaxed it for up to 12 steps, towards 0.12 eV/Å. Atoms tagged 0 stayed where the potentials put them, and those tagged 2 moved as one body. The undoped stacks' and crystalline oxides' values were calculated beforehand in the DFT code, with the same PAW files. A threshold shift is the vacuum step of a blank, which is the same stack with a layer of HfO₂, less this stack's.", "check_against_measurements": "This method missed its check: for six elements, differences between mean shifts were 0.32 V off, where 0.25 was allowed and predicting no change gives 0.44. That supports a large change's direction, and not its size. The other quantities are unchecked. No measured shift was compared for Ge. No measured shift was compared for Mo.", "limits": "There is no silicon channel, gate metal or fixed charge, and the layer was put at the interface by hand. The potentials have no explicit long-range electrostatics. PET-MAD's energies favour large dipoles more than r²SCAN's do, so it probably exaggerates differences between layers. The slab's free faces can set its gap. The melt's height is fixed by an assumed volume for each oxide, which the added thickness mostly repeats.", "note": "This is one small glass. Its step scatters from glass to glass by 0.6 to 1.2 V, depending on the layer, so only the mean of many is a prediction. A state's shares are as the DFT code divides it among the atoms, and another division would give other shares.", "zero_of_the_shifts": "The blank only adds HfO₂ to HfO₂, which should shift nothing, yet its vacuum step lies 0.26 ± 0.05 V from that of the stack with no layer, for an unknown cause. So the zero of these shifts is unsure by about that much, and those from the blank were mostly more negative than the measured ones. This layer's mean shift is negative from the blank and positive from the stack with no layer, so the calculation doesn't show which way it moves a threshold.", "threshold_shift_of_all_cells_V": {"mean": -0.179, "standard_error": 0.084, "cells": 123, "mean_from_the_stack_with_no_layer": 0.086}, "r2SCAN": {"vacuum_step_hafnia_less_silica_eV": -1.341, "slab_gap_eV": 2.216, "highest_filled_state_shares": {"Si": 0.0, "O": 0.95, "Hf": 0.04, "Ge": 0.0, "Mo": 0.01}, "lowest_empty_state_shares": {"Si": 0.0, "O": 0.38, "Hf": 0.02, "Ge": 0.0, "Mo": 0.6}, "threshold_shift_V": -0.454, "largest_force_left_eV_per_angstrom": 0.103, "dopants": {"Ge": {"effective_coordination_number": 4.29, "oxygen_bond_angstrom": 1.781, "share_of_its_oxygens_on_Si": 0.12, "share_of_its_oxygens_on_Hf": 0.38}, "Mo": {"effective_coordination_number": 3.95, "oxygen_bond_angstrom": 1.8, "share_of_its_oxygens_on_Si": 0.04, "share_of_its_oxygens_on_Hf": 0.3}}, "Si_O_Si_bridges": 47, "oxygens_on_one_Si": 2, "O_O_bonds": 0}, "structure_from_the_learned_potentials": {"cell_angstrom": [10.5, 10.5, 30.0], "elements": "Si O O Si O O Si O O O O O O O O O O O Si Si O Si O O O O Si Si O O Si O O Si Si O Si O Si Si O O O O Si Si O O O O O O O Si Si O O O Si Si Si O O Si O O O Si O O O Si O O O O Hf O O O O Hf O O O O Hf O O O O O O Hf O Hf O O Hf O O O O Hf Hf Hf Hf Hf O Hf Hf Hf Hf O Hf Hf Hf O Hf O O O O Hf O Hf O O O O O O O O O O Hf O O Hf O Hf O O Ge Mo Mo Mo O Mo O O O O O O O O O O O O O O O Mo O O O O Mo O O Ge", "tags": "001001101000110110010000100110111011001001111000011011011100100101110101111211211112112222121222212212221121211121221122111221112212122211222112111111111111111111111111111111", "positions_angstrom": [[9.808, 4.388, 5.858], [6.827, 3.411, 7.652], [9.669, 6.404, 11.854], [0.954, 9.727, 6.306], [6.502, 7.398, 5.31], [4.892, 6.675, 9.725], [3.003, 4.498, 9.005], [2.878, 5.903, 8.214], [8.693, 7.47, 9.638], [0.759, 0.532, 5.32], [5.803, 4.938, 5.862], [9.678, 7.114, 7.314], [5.301, 5.533, 12.09], [4.164, 1.126, 11.411], [9.866, 4.404, 7.473], [3.048, 8.352, 9.076], [9.324, 1.525, 11.697], [4.779, 7.23, 7.147], [6.358, 0.833, 6.294], [8.498, 0.315, 11.0], [8.28, 4.0, 5.464], [10.03, 7.358, 5.751], [0.396, 3.266, 5.366], [7.738, 0.859, 7.193], [6.457, 4.398, 10.058], [0.888, 8.255, 5.625], [6.811, 3.658, 6.056], [10.048, 6.896, 10.369], [2.314, 9.864, 11.088], [4.859, 0.7, 7.01], [0.11, 4.189, 8.862], [3.142, 7.302, 11.518], [5.976, 2.861, 12.082], [3.263, 0.778, 7.444], [5.839, 3.403, 8.92], [3.243, 4.816, 10.591], [3.914, 7.117, 8.49], [10.159, 9.804, 7.328], [5.708, 1.555, 11.143], [6.037, 6.415, 6.505], [4.265, 3.652, 8.471], [10.418, 3.816, 12.233], [5.856, 1.93, 9.572], [1.647, 3.708, 8.715], [4.158, 6.091, 11.075], [0.844, 1.93, 6.171], [7.196, 6.24, 7.664], [6.655, 10.052, 5.313], [10.175, 5.834, 5.184], [1.497, 1.863, 11.081], [0.111, 5.611, 9.599], [2.39, 1.992, 6.734], [0.754, 7.96, 10.431], [2.741, 0.867, 10.649], [7.415, 8.677, 5.707], [9.043, 9.498, 11.811], [9.935, 3.078, 9.804], [3.059, 0.933, 9.052], [9.21, 0.554, 7.84], [8.287, 7.394, 8.082], [10.5, 2.532, 11.235], [6.299, 2.237, 5.449], [8.869, 8.301, 5.063], [2.319, 8.354, 10.55], [10.222, 1.77, 7.37], [7.835, 4.663, 12.425], [6.9, 0.452, 11.334], [6.414, 4.376, 11.699], [7.6, 8.695, 7.349], [8.913, 0.302, 9.422], [2.43, 9.941, 6.974], [9.403, 5.017, 12.663], [2.584, 7.985, 20.77], [2.254, 5.993, 14.278], [9.693, 5.396, 21.151], [6.246, 8.993, 24.926], [7.989, 1.762, 20.802], [4.217, 8.779, 14.802], [2.748, 8.996, 24.928], [9.873, 2.656, 20.843], [6.32, 7.98, 21.057], [6.415, 9.543, 19.612], [0.844, 0.118, 19.31], [4.492, 6.59, 22.924], [7.968, 3.426, 19.375], [6.382, 5.408, 21.286], [4.49, 2.592, 24.5], [9.744, 6.554, 24.885], [0.994, 9.315, 23.115], [2.744, 3.741, 24.937], [1.638, 3.735, 15.39], [6.242, 1.299, 24.871], [0.425, 1.376, 16.429], [2.744, 10.43, 23.394], [0.986, 1.344, 22.915], [6.246, 10.43, 23.398], [4.49, 1.34, 22.914], [1.028, 6.378, 16.419], [9.745, 10.434, 23.401], [9.746, 8.998, 24.932], [2.859, 9.028, 17.27], [4.495, 9.313, 23.109], [7.994, 1.343, 22.918], [4.496, 7.846, 24.504], [1.138, 1.543, 20.775], [9.696, 9.528, 19.761], [0.992, 2.592, 24.505], [2.799, 4.287, 19.608], [6.239, 3.741, 24.927], [0.929, 6.796, 20.861], [7.986, 6.791, 20.75], [9.91, 4.094, 19.361], [7.997, 7.846, 24.505], [4.415, 5.613, 19.507], [6.242, 5.181, 23.404], [2.743, 5.182, 23.41], [4.471, 7.085, 20.827], [4.558, 8.7, 19.393], [0.995, 7.848, 24.51], [9.742, 1.302, 24.875], [2.78, 2.766, 21.058], [2.738, 0.129, 21.275], [0.682, 8.107, 18.912], [9.744, 5.184, 23.411], [7.998, 6.592, 22.923], [2.59, 9.489, 19.309], [9.737, 7.975, 21.101], [3.404, 0.778, 19.055], [7.995, 4.066, 23.118], [7.998, 9.315, 23.112], [3.031, 2.01, 16.908], [2.744, 6.553, 24.881], [9.231, 7.688, 16.853], [2.74, 1.299, 24.866], [0.993, 4.068, 23.123], [6.247, 6.551, 24.875], [6.102, 4.236, 19.646], [8.179, 0.325, 19.389], [4.49, 4.064, 23.112], [7.992, 2.595, 24.505], [9.742, 3.743, 24.937], [4.469, 1.525, 20.729], [6.225, 0.155, 21.297], [0.99, 6.595, 22.927], [0.601, 6.437, 14.678], [7.608, 6.939, 17.414], [4.4, 8.6, 16.447], [3.119, 5.191, 15.805], [5.75, 0.914, 19.034], [9.832, 9.543, 13.549], [6.18, 2.742, 21.067], [8.591, 9.869, 14.644], [0.288, 8.03, 14.076], [1.07, 5.579, 19.192], [0.433, 0.311, 13.637], [9.203, 6.002, 18.58], [7.28, 5.805, 16.235], [9.779, 5.401, 14.21], [4.454, 3.084, 19.198], [8.051, 8.318, 19.232], [1.22, 2.908, 19.056], [9.794, 0.209, 21.353], [4.037, 6.725, 16.445], [10.202, 3.822, 17.346], [4.362, 4.335, 15.105], [4.661, 1.538, 17.534], [5.02, 10.462, 16.676], [5.745, 2.736, 16.991], [2.816, 4.52, 17.481], [6.273, 8.225, 17.188], [1.157, 2.822, 16.858], [6.903, 6.063, 18.938], [2.595, 5.473, 21.302], [0.091, 6.828, 17.819]]}, "structure_after_r2SCAN": {"cell_angstrom": [10.5, 10.5, 30.0], "elements": "Si O O Si O O Si O O O O O O O O O O O Si Si O Si O O O O Si Si O O Si O O Si Si O Si O Si Si O O O O Si Si O O O O O O O Si Si O O O Si Si Si O O Si O O O Si O O O Si O O O O Hf O O O O Hf O O O O Hf O O O O O O Hf O Hf O O Hf O O O O Hf Hf Hf Hf Hf O Hf Hf Hf Hf O Hf Hf Hf O Hf O O O O Hf O Hf O O O O O O O O O O Hf O O Hf O Hf O O Ge Mo Mo Mo O Mo O O O O O O O O O O O O O O O Mo O O O O Mo O O Ge", "tags": "001001101000110110010000100110111011001001111000011011011100100101110101111211211112112222121222212212221121211121221122111221112212122211222112111111111111111111111111111111", "positions_angstrom": [[9.808, 4.388, 5.858], [6.827, 3.411, 7.652], [9.648, 6.377, 11.852], [0.954, 9.727, 6.306], [6.502, 7.398, 5.31], [4.88, 6.675, 9.73], [2.999, 4.497, 8.999], [2.878, 5.903, 8.214], [8.696, 7.464, 9.638], [0.759, 0.532, 5.32], [5.803, 4.938, 5.862], [9.678, 7.114, 7.314], [5.272, 5.529, 12.095], [4.163, 1.096, 11.395], [9.866, 4.404, 7.473], [3.034, 8.344, 9.077], [9.337, 1.512, 11.684], [4.779, 7.23, 7.147], [6.358, 0.833, 6.294], [8.502, 0.303, 11.001], [8.28, 4.0, 5.464], [10.03, 7.358, 5.751], [0.396, 3.266, 5.366], [7.738, 0.859, 7.193], [6.415, 4.404, 10.042], [0.888, 8.255, 5.625], [6.811, 3.658, 6.056], [10.046, 6.885, 10.374], [2.299, 9.865, 11.078], [4.859, 0.7, 7.01], [0.114, 4.193, 8.858], [3.133, 7.308, 11.525], [5.916, 2.859, 12.065], [3.263, 0.778, 7.444], [5.831, 3.394, 8.91], [3.232, 4.82, 10.585], [3.914, 7.117, 8.49], [10.159, 9.804, 7.328], [5.7, 1.543, 11.131], [6.037, 6.415, 6.505], [4.265, 3.652, 8.471], [10.405, 3.811, 12.226], [5.858, 1.923, 9.563], [1.647, 3.706, 8.706], [4.139, 6.096, 11.077], [0.844, 1.93, 6.171], [7.196, 6.24, 7.664], [6.655, 10.052, 5.313], [10.175, 5.834, 5.184], [1.499, 1.868, 11.071], [0.124, 5.615, 9.596], [2.39, 1.992, 6.734], [0.744, 7.953, 10.467], [2.734, 0.862, 10.642], [7.415, 8.677, 5.707], [9.024, 9.479, 11.814], [9.932, 3.084, 9.799], [3.054, 0.934, 9.048], [9.21, 0.554, 7.84], [8.287, 7.394, 8.082], [10.501, 2.53, 11.224], [6.299, 2.237, 5.449], [8.869, 8.301, 5.063], [2.31, 8.351, 10.551], [10.222, 1.77, 7.37], [7.798, 4.623, 12.346], [6.907, 0.461, 11.334], [6.36, 4.367, 11.674], [7.6, 8.695, 7.349], [8.911, 0.287, 9.422], [2.43, 9.941, 6.974], [9.344, 4.979, 12.626], [2.12, 7.525, 20.733], [2.003, 5.717, 14.304], [9.225, 4.927, 21.083], [5.765, 8.523, 24.864], [7.512, 1.288, 20.739], [3.749, 8.274, 14.777], [2.266, 8.526, 24.866], [9.397, 2.191, 20.771], [5.854, 7.513, 20.974], [5.942, 9.059, 19.522], [0.371, -0.329, 19.266], [4.011, 6.12, 22.861], [7.498, 2.96, 19.306], [5.92, 4.942, 21.21], [4.009, 2.122, 24.437], [9.263, 6.084, 24.822], [0.513, 8.845, 23.052], [2.263, 3.271, 24.875], [1.243, 3.406, 15.308], [5.76, 0.829, 24.808], [0.013, 1.055, 16.289], [2.263, 9.96, 23.332], [0.505, 0.874, 22.852], [5.765, 9.96, 23.335], [4.009, 0.87, 22.852], [0.721, 6.105, 16.446], [9.264, 9.964, 23.338], [9.265, 8.528, 24.87], [2.407, 8.549, 17.217], [4.014, 8.843, 23.046], [7.513, 0.873, 22.856], [4.015, 7.376, 24.442], [0.664, 1.092, 20.718], [9.222, 9.074, 19.708], [0.51, 2.122, 24.442], [2.327, 3.822, 19.556], [5.758, 3.271, 24.865], [0.46, 6.351, 20.819], [7.523, 6.321, 20.687], [9.423, 3.636, 19.302], [7.516, 7.376, 24.443], [3.948, 5.146, 19.47], [5.761, 4.711, 23.341], [2.262, 4.712, 23.348], [4.008, 6.622, 20.773], [4.077, 8.224, 19.331], [0.514, 7.378, 24.447], [9.261, 0.832, 24.813], [2.305, 2.299, 21.004], [2.268, -0.333, 21.206], [0.225, 7.671, 18.894], [9.263, 4.714, 23.349], [7.516, 6.122, 22.86], [2.113, 9.023, 19.266], [9.259, 7.514, 21.052], [2.934, 0.309, 18.982], [7.514, 3.596, 23.055], [7.517, 8.845, 23.05], [2.572, 1.61, 16.869], [2.263, 6.083, 24.818], [8.821, 7.223, 16.818], [2.259, 0.829, 24.803], [0.512, 3.598, 23.06], [5.766, 6.081, 24.813], [5.631, 3.759, 19.577], [7.702, -0.134, 19.32], [4.008, 3.594, 23.05], [7.511, 2.125, 24.442], [9.26, 3.273, 24.874], [3.994, 1.046, 20.67], [5.742, -0.317, 21.22], [0.509, 6.125, 22.864], [0.402, 6.323, 14.714], [7.172, 6.512, 17.372], [3.964, 8.158, 16.425], [2.766, 4.787, 15.79], [5.274, 0.443, 18.964], [9.811, 9.464, 13.553], [5.704, 2.274, 20.996], [8.601, 9.831, 14.663], [0.239, 7.933, 14.126], [0.587, 5.153, 19.12], [0.426, 0.217, 13.624], [8.722, 5.571, 18.545], [6.816, 5.453, 16.133], [9.573, 5.334, 14.196], [3.971, 2.616, 19.15], [7.594, 7.852, 19.177], [0.741, 2.478, 18.997], [9.294, -0.248, 21.291], [3.72, 6.264, 16.488], [9.776, 3.461, 17.272], [3.987, 3.898, 15.093], [4.195, 1.094, 17.486], [4.537, 10.047, 16.575], [5.299, 2.3, 17.0], [2.364, 4.089, 17.443], [5.84, 7.858, 17.196], [0.742, 2.482, 16.764], [6.428, 5.591, 18.838], [2.098, 5.003, 21.236], [-0.337, 6.37, 17.807]]}, "run_times": ["melt and quench of 2 cells with the learned potential PET-MAD, 64 runs (174 atoms): 3,781 to 7,024 s each on 4 vCPUs (AMD EPYC, Intel Xeon).", "r²SCAN relaxation, 128 runs (174 atoms): 132 to 1,080 s each on 16 vCPUs (AMD EPYC, Intel Xeon).", "HSE06 single point, 3 runs (174 atoms): 662 to 1,084 s each on 16 vCPUs (AMD EPYC, Intel Xeon)."]}